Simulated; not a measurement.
{"formula": "ZnSnSbAs", "space_group": "Cc", "property": "point defect", "of": {"defect": "Sb vacancy"}, "method": {"name": "DD-RSH-CAM supercell at one k-point, with the atoms held where r²SCAN+rVV10 left them after a search in PBEsol, and corrected for its size", "program": "Our DFT code for the hybrid's energies, with VASP 6.6.1 for the search and the defect's orbitals, our DFT code for the band gap and the permittivities, our DFT code for the step to the valence-band top, and pydefect 0.10.1 for the correction", "known_error": "Seven anion vacancies' levels were 0.2 eV from measured ones on average. Any check of this hybrid's levels against measurement, here or in the notes, used r²SCAN's step from the supercell's highest filled level to the valence-band top. None was repeated with the hybrid's own step, which is used here. That step is calculated in our DFT code. Those checks against measurement, and any on this hybrid's levels in the notes, took its energies from VASP, and weren't repeated with our DFT code's, which are used here."}, "notes": ["Those differ slightly, which adds to the error of any difference between the runs, and can by itself fail a check.", "The remaining notes are on the crystal's structure and ground state.", "The ground state's two gaps alone don't show whether spin–orbit coupling has inverted the bands.", "With spin–orbit coupling a gap in r²SCAN+rVV10 is usually too narrow, unless the bands are inverted, so it needn't be nearer the real one than the gap without."], "caution": "Some of these results are doubtful; see the notes after them.", "values": {"host_band_gap_eV": 0.59, "stable_charges": [0, -1], "transition_levels": [{"charges": "0/-1", "above_valence_band_eV": 0.14, "below_conduction_band_eV": 0.45}]}, "structure": {"cell": {"a": 8.575, "b": 8.574, "c": 7.418, "beta": 125.18}, "sites": [["Zn", "4a", 0, 0.1393, 0], ["Sn", "4a", 0.025, 0.3851, 0.5], ["Sb", "4a", 0.1249, 0.1114, 0.7507], ["As", "4a", 0.1498, 0.3632, 0.2494]], "relaxed_in": "r²SCAN+rVV10", "starting_structure": "a calculated one from the Open Quantum Materials Database"}, "ground_state": {"method": "r²SCAN+rVV10", "program": "our DFT code", "energy_above_hull_meV_per_atom": 12, "magnetic_order": "none"}, "notes_on_the_results": {"notes": ["Charges from +3 to −1 were calculated, in a supercell of 48 atoms whose images lie 11.3 Å apart. There, at one mean-value k-point, away from Γ, VASP relaxed 13 defect structures with PBEsol, and then, with r²SCAN+rVV10, the best at each charge that the defect held. A relaxation stops, often at its first step in the second functional, once it is predicted to gain under 4 meV more in the first or 8 meV in the second, and that gain is counted. One that runs out of steps may have up to 50 meV left. The size correction (after Kumagai and Oba) uses a static permittivity of 14.4 to 17.0 by axis, from our DFT code's perturbation theory with r²SCAN. That functional gives this crystal a direct gap of only 0.19 eV, so the permittivity is a rough one, from a coarse k-mesh that avoids the points of high symmetry.", "VASP then ran DD-RSH-CAM on three of the defect's structures and on the perfect cell, with the atoms held. Those are the states that were stable in r²SCAN or might become so, and the hybrid hasn't tested any other charge. The valence-band top is the perfect cell's highest level, moved by DD-RSH-CAM's own step from its k-point to the true top, and the gap of 0.6 eV is DD-RSH-CAM's by our DFT code. These values leave out spin–orbit coupling, which narrows the ground state's gap by 0.11 eV. The step from the perfect cell's highest filled level to the valence-band top is 0.62 eV, by two DD-RSH-CAM runs in our DFT code on r²SCAN+rVV10's structures: the perfect supercell at its one k-point, and the crystal's own cell on a k-mesh. Having only one k-point shifts that level, usually downwards through the exact exchange, and counting the step from it cancels that error. DD-RSH-CAM's share of exact exchange falls from 100% at short range to 6% at long range, which is the inverse of the crystal's electronic permittivity, and is half way between at 0.4 Å. Our DFT code then ran each of VASP's DD-RSH-CAM supercells again, with its own PAW files, starting from VASP's spins, and sought no other spin. The hybrid's energies and forces, the potentials for its size corrections and the perfect cell's levels are all our DFT code's. VASP's runs give only the shapes and heights of the defect's orbitals, which decide whether a state counts, and the atoms' shares of the spin.", "As the Fermi level rises through the gap, the defect's charge goes from 0 to −1. (0/−1) lies 0.14 eV above the valence-band top and 0.45 eV below the conduction-band bottom. No positive state was found to be stable in the gap (though the crossing (+1/0) lies only 0.08 eV inside the valence band).", "Counting from the valence-band top, the study from r²SCAN+rVV10's energies, in HSE06's gap of 0.5 eV, has (0/−1) at 0.12 eV. That puts (0/−1) 0.39 eV below HSE06's conduction-band bottom.", "At a charge of 0, with one unpaired electron and 61% of the atoms' spin on two Sn, one Sb and one As, its 2 nearest Zn (at first 2.63 Å away) move about 0.4 Å outwards, and its 2 nearest Sn (at first 2.81 Å away) move about 0.45 Å inwards. At a charge of −1, its 2 nearest Zn (at first 2.63 Å away) move about 0.35 Å outwards, and its 2 nearest Sn (at first 2.81 Å away) move about 0.55 Å inwards.", "The remaining notes are on the crystal's structure and ground state.", "In r²SCAN+rVV10, a gap as narrow as this crystal's is often half the real one, or less."]}, "run_times": {"this_property": ["Our DFT code, r²SCAN DFPT permittivity and Born charges with their ground state (8 atoms, 180 k-points, 891-point k-mesh for the density and further k-points of its own for the field's response): 3.6 min on 16 vCPUs (AMD EPYC).", "Our DFT code, RPA@r²SCAN dielectric matrix at one q-point with its ground state (8 atoms, 4 k-points, 930 empty bands, 150 eV screening cutoff): 33 s on 16 vCPUs (AMD EPYC).", "Our DFT code, DD-RSH-CAM single point (8 atoms, 75 k-points): 2.1 min on 16 vCPUs (AMD EPYC).", "Our DFT code, DD-RSH-CAM's screened stand-in single point with band energies, 2 runs (8 atoms, 75 k-points): 2.6 min (bands at 3 k-points) and 3.6 min (bands at 5 k-points) on 16 vCPUs (AMD EPYC).", "Our DFT code, r²SCAN single point, 2 runs (8 atoms): 11 s (45 k-points) and 29 s (180 k-points) on 4 vCPUs (AMD EPYC).", "Our DFT code, r²SCAN single point with band energies (8 atoms, 5×5×5 k-mesh, bands at 194 k-points): 17 s on 16 vCPUs (AMD EPYC).", "Our DFT code, r²SCAN single point with band energies, 2 runs (8 atoms, 5×5×5 k-mesh): 19 s (bands at 5 k-points) and 26 s (bands at 20 k-points) on 4 vCPUs (AMD EPYC).", "Our DFT code, HSE06 single point with band energies, 2 runs (8 atoms, 75 k-points): 2.2 min (bands at 3 k-points) and 3.0 min (bands at 5 k-points) on 16 vCPUs (AMD EPYC).", "Our DFT code, r²SCAN single point with band energies (8 atoms, 75 k-points, bands at 4 k-points): 13 s on 4 vCPUs (AMD EPYC).", "Our DFT code, r²SCAN DFPT permittivity and Born charges with their ground state (8 atoms, 36 k-points): 1.9 min on 16 vCPUs (AMD EPYC).", "Our DFT code, r²SCAN DFPT Γ-point phonons with their ground state (8 atoms, 36 k-points): 28 s on 16 vCPUs (AMD EPYC).", "pydefect, finite-size charge corrections, 17 runs: 2 to 4 s each on 4 vCPUs, summing to 37 s.", "Our DFT code, DD-RSH-CAM single point of the perfect supercell for the step to the valence-band top (48 atoms, 1 k-point): 20 s on 16 vCPUs (Intel Xeon).", "Our DFT code, DD-RSH-CAM single point with band edges for the step to the valence-band top (8 atoms, 100 k-points): 21 s on 16 vCPUs (Intel Xeon).", "Our DFT code, DD-RSH-CAM single point of a supercell, 4 runs (1 k-point): from 3.1 min (47 atoms) to 8.7 min (47 atoms, spin-polarised) on 4 vCPUs (Intel Xeon), summing to 20 min.", "Its runs, timed or not, include those on the perfect crystal, and the semilocal search for the defect's structures."]}}